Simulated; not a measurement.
{"formula": "Gd2YIrAu2In3", "space_group": "Amm2", "property": "Mössbauer parameters", "of": {"nucleus": "197Au"}, "method": {"name": "r²SCAN", "program": "dft", "known_error": "Those of linear gold(I) were 11 to 38% too small, and those of square-planar gold(III) up to 1.9 mm/s off, most of all where the measured one is near zero. These runs use the DFT code's usual PAW data, as the ground state did."}, "notes": ["The hyperfine field rests on the calculated magnetic order, leaves out its orbital and dipolar parts, which can be as large, and isn't given as a value. It has hardly been tested at this nucleus, and may be several times off.", "Spin–orbit coupling is left out, which can move the gradients at and beside Gd, Ir, Au and In. In our tests it moved some heavy elements' by next to nothing, and Bi's in Bi₂Se₃ by over half.", "The gradients are those of the magnetic state, whose order, uneven filling of the orbitals or slight distortion can give a site a gradient or an asymmetry that the structure's symmetry forbids.", "The line was fitted to shifts from −1.47 to +2.45 mm/s, so one outside that range may be further off.", "The remaining notes are on the crystal's structure and ground state.", "r²SCAN can choose the wrong magnetic order in a metal."], "values": {"sites": {"Au": {"isomer_shift_mm_per_s": null, "quadrupole_splitting_mm_per_s": 2.96, "Vzz_1e21_V_per_m2": 27.9, "asymmetry": 0.13, "Vzz_axis": "along a", "contact_hyperfine_field_T": null}}}, "structure": {"cell": {"a": 4.005, "b": 13.252, "c": 7.673}, "sites": [["Gd", "4d", 0, 0.1993, 0], ["Y", "2a", 0, 0, 0.4028], ["Ir", "2a", 0, 0, 0.8026], ["Au", "4e", 0.5, 0.1662, 0.3014], ["In", "2b", 0.5, 0, 0.0536], ["In", "4e", 0.5, 0.1252, 0.6746]], "relaxed_in": "r²SCAN", "starting_structure": "a calculated one from the Open Quantum Materials Database"}, "ground_state": {"method": "r²SCAN", "program": "dft", "energy_above_hull_meV_per_atom": 0, "magnetic_order": "antiferromagnetic"}, "notes_on_the_results": {"notes": ["The parameters are for atoms at rest. Velocities are for the γ ray of 77.3 keV. The splitting has the sign of eQVzz, for the ground level's tabulated quadrupole moment Q of +547 mb (Stone, IAEA, INDC(NDS)-0833, 2021).", "At Au the isomer shift comes out as +5.68 mm/s.", "At Au the calculation gives a contact hyperfine field of zero.", "By Löwdin's projections in the DFT code, Au's d orbitals hold 9.55 electrons, and dxy + dx²−y² − (dxz + dyz)/2 − dz² is −0.01, with z along the axis of Vzz. These counts move charge from anions to cations, so they compare only between sites with like neighbours, and to about 0.03 electron. A positive imbalance makes Vzz more positive, but uneven p orbitals, which aren't counted, often outweigh it.", "The isomer shift is against a source in Pt, from the density at the nucleus by a straight line that is fitted to the measured shifts of 12 sites. It misses those by nearly a fifth of their range, so the shift isn't given as a value."]}, "run_times": {"this_property": ["r²SCAN single point with electric field gradients (18 atoms, 576 k-points, spin-polarised): 5.5 min on 16 vCPUs (Intel Xeon).", "r²SCAN single point with electric field gradients on a coarser k-mesh as a check (18 atoms, 240 k-points, spin-polarised): 4.8 min on 16 vCPUs (Intel Xeon).", "r²SCAN single point (18 atoms, 240 k-points, spin-polarised): 10 min on 16 vCPUs (Intel Xeon).", "Together these used 5.6 vCPU-hours."]}}